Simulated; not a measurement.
{"formula": "Sr3NiSn3", "space_group": "C2/m", "property": "orbital make-up of the electronic states", "method": {"name": "r²SCAN, with Löwdin's projections of the states", "program": "our DFT code", "known_error": "In our tests on 61 crystals, our DFT code and VASP agreed within 0.05 eV on a centre and 1 point on a share nine times in ten, but another choice of orbitals often changes a share by 10 to 60% of itself, and typically moves a centre by 0.1 eV, or by 0.3 for an early metal's d and 0.7 for a metal's p."}, "notes": ["Our DFT code projects the states on free atoms' orbitals, made orthogonal by Löwdin's method, and our own script averages over energy, so counts and shares are approximate.", "A shell's centre is the mean energy of the middle 80% of its filled states, over all its element's atoms, and its marks are the means around their 10% and 90% points. Its count includes its share of the bonds, so a formally empty shell has one too.", "Energies are from the Fermi level, and states are counted down to −12 eV, or −17 for Sn 5s and Sn 5p. A shell may have gaps between its marks, so its centre is a mean and needn't be a level. Weight in a distant band can pull a mark far out, and the centre too.", "Densities of states are of both spins, and are converged to about 5%, except beside narrow peaks and in dips. Those at the Fermi level are averaged over about 0.1 eV, so beside a steep edge they take in its tail.", "The rest of the states lies in shells that aren't named, such as most elements' outer s, or in no orbital, as between the atoms. Most metals' empty p shells aren't projected on, so their neighbours' counts and shares take in part of that weight.", "The empty d shell of Sr is projected on for the shares, and not for the counts.", "The d shell of Sr is wide enough to take in part of the neighbours' states, so its weight at the Fermi level can be too high.", "These states are calculated without spin–orbit coupling, which would split Sn 5p."], "structure": {"cell": {"a": 11.91, "b": 4.77, "c": 15.721, "beta": 110.44}, "sites": [["Sr", "4i", 0.0237, 0, 0.3882], ["Sr", "4i", 0.0977, 0, 0.9176], ["Sr", "4i", 0.2464, 0, 0.2361], ["Ni", "4i", 0.2588, 0, 0.6004], ["Sn", "4i", 0.3335, 0, 0.4591], ["Sn", "4i", 0.3876, 0, 0.921], ["Sn", "4i", 0.4511, 0, 0.753]], "relaxed_in": "r²SCAN", "starting_structure": "a calculated one from the Alexandria database"}, "values": {"filled_shells": {"Ni 3d": {"electrons_per_atom": 9.0, "centre_eV": -1.42, "lower_mark_eV": -2.2, "upper_mark_eV": -0.7}, "Sn 5s": {"electrons_per_atom": 1.6, "centre_eV": -7.2, "lower_mark_eV": -8.7, "upper_mark_eV": -4.1}, "Sn 5p": {"electrons_per_atom": 3.5, "centre_eV": -1.9, "lower_mark_eV": -4.1, "upper_mark_eV": -0.5}}, "states_at_the_fermi_level_per_eV_per_atom": 0.46, "mean_states_per_eV_per_atom_in_ranges_from_the_fermi_level": {"−1.5 to 0 eV": 1.0, "−0.3 to 0 eV": 0.55, "0 to 0.3 eV": 0.44, "0 to 1.5 eV": 0.49}, "shares_at_the_fermi_level_percent": {"Sn 5p": 38, "Sr 4d": 31, "Ni 3d": 23, "Sn 5s": 2, "the rest": 7}, "states_at_the_fermi_level_per_eV_per_atom_of_its_element": {"Sr 4d": 0.33, "Ni 3d": 0.73, "Sn 5s": 0.026, "Sn 5p": 0.41}}, "ground_state": {"method": "r²SCAN", "program": "our DFT code", "energy_above_hull_meV_per_atom": 66, "magnetic_order": "none"}, "notes_on_the_results": {"notes": ["Within 1.5 eV of the Fermi level the density of states, per eV and atom and averaged over about 0.1 eV, is highest (1.76) at −1.30 eV. It stays above half of that from −2.03 to −0.68 eV, which reaches beyond those 1.5 eV. Within 1.5 eV of the Fermi level it is lowest (0.31) at +0.45 eV."]}, "run_times": {"this_property": ["Our DFT code, r²SCAN single point with density of states, 2 runs (14 atoms, 8×8×8 k-mesh, 15×15×15 k-mesh for the density of states): 3.8 to 4.6 min each on 16 vCPUs (AMD EPYC).", "Of these, the runs added for the analysis of the shells (methods run: r²SCAN) used 74 vCPU-minutes.", "Of these, the runs added for the analysis of the Fermi level (methods run: r²SCAN) used 61 vCPU-minutes.", "A calculation may also rest on runs that weren't added for it."]}}